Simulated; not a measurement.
{"formula": "Ti6InSn", "space_group": "Amm2", "property": "altermagnetism and spin splitting", "method": {"name": "r²SCAN", "program": "dft", "known_error": "Its classing of a given order agreed with a second analysis for all 137 antiferromagnets in our tests, so it is as sure as the calculated order and structure."}, "notes": ["The values leave out spin–orbit coupling."], "caution": "The crystal's structure or ground state is in some doubt; see the notes after the results.", "structure": {"cell": {"a": 4.752, "b": 6.121, "c": 9.967}, "sites": [["Ti", "2a", 0, 0, 0], ["Ti", "2b", 0.5, 0, 0.2843], ["Ti", "4d", 0, 0.2406, 0.7331], ["Ti", "4e", 0.5, 0.2417, 0.5541], ["In", "2a", 0, 0, 0.4751], ["Sn", "2b", 0.5, 0, 0.8107]], "relaxed_in": "r²SCAN", "starting_structure": "a calculated one from the Open Quantum Materials Database"}, "values": {"is_altermagnet": false, "largest_spin_moment_within_a_sphere_μB": 1.02}, "ground_state": {"method": "r²SCAN", "program": "dft", "energy_above_hull_meV_per_atom": 7, "magnetic_order": "antiferromagnetic"}, "notes_on_the_results": {"notes": ["In the calculated order, spins are parallel out to 3.70 Å, and opposed in all of the Ti1–Ti2 pairs at 4.43 Å and in none of the Ti1–Ti1 pairs at 4.75 Å. An element's sites are numbered as they come in the structure. The real crystal's pattern can be another.", "It isn't an altermagnet, since a translation takes one spin's atoms to the other's, which makes the two spins' bands the same at every k-point. None of the orders that were searched is one.", "The remaining notes are on the crystal's structure and ground state.", "The crystal's relaxation began in space group P-6m2 with 8 atoms in the primitive cell, and didn't keep that symmetry.", "Only some starts reach its moments, and DFT often gives such a metal moments that the real one lacks, so this one's may not be real."]}}